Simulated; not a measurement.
{"property": "hyperfine couplings of a paramagnetic defect, as ESR and ENDOR would see them", "host": "crystalline InGaZnO₄, with Ga and Zn ordered in rows", "formula": "InGaZnO4", "defect": "Li on a site of Zn next to an interstitial F", "symbol": "Li_Zn–F_i", "charge": -1, "spin_S": "1/2", "method": "Every coupling is calculated by DFT, and not measured, in the plane-wave PAW program VASP 6.6.1 (a patched build), with the tensors as in Szász, Hornos, Marsman and Gali (Phys. Rev. B 88, 075202). Each is under its method's name: the screened hybrid HSE06; DD-PBE0, an unscreened hybrid with a share of 1/ε∞ = 0.247 of exact exchange (with ε∞ from r²SCAN in our DFT code); the meta-GGA r²SCAN; or the GGA PBEsol. With less exact exchange a trapped carrier tends to spread further. The cell has 168 sites, on r²SCAN's lattice from our DFT code, with the Γ point alone, a cutoff of 435 eV and the PAW files F, Ga_d_GW, In_d, Li_sv_GW, O and Zn_GW. The starting structure and the spin came from an earlier search over sites, shapes and spins, in r²SCAN and HSE06 in our DFT code. HSE06 relaxed it at that spin, aiming at forces under 0.05 eV/Å. Each method was then made self-consistent at that one structure and spin, from HSE06's orbitals. The contact term includes VASP's perturbative term for the core's polarisation at F and O, which VASP finds with a GGA's potential in every method. It leaves out the frozen core's polarisation at Ga, In and Zn. The calculation is scalar-relativistic, with no spin–orbit coupling, and so has no g shift and no orbital term. It has no vibrations either. Nuclear spins, moments and abundances are from EasySpin's table, after Stone (IAEA INDC(NDS)-0658 and 0650). For Zn the quadrupole moment is from Stone's later table (INDC(NDS)-0833).", "lab_check": "For nuclei other than transition-metal guests' own, the method passed its check against 73 measured couplings of 45 centres: HSE06's median error in a coupling's size was 7%, with 65 within 30%. DD-PBE0's was 7%, r²SCAN's 10% and PBEsol's 19%. HSE06's median error in 16 measured quadrupole couplings' sizes was 8%, and 58 of 71 centres had the point group of their source's model. Signs weren't checked, and many of the measured values were read from abstracts or from others' tables. Another 8 measured centres have no finished calculation.", "known_error": "In tests in HSE06 on a few centres, the largest coupling of the atom with the most spin changed by up to 7% in a cell twice as large (5 centres, in SiC, AlN, Si₃N₄ and HfO₂), by up to 3% with a higher cutoff and finer grids (9 centres), and by under 1% when relaxed further (10). In the first two of those tests, weaker couplings changed by up to 11% and 6%. All of those were at the Γ point. For five more centres in smaller cells of InGaZnO₄, In₂O₃ and ZnO, three of them at a mean-value point, the higher cutoff and finer grids changed none by over 4%. In narrower gaps the spin reaches further, and the errors are larger: for Se⁺ in Si, in PBEsol, 512 sites on a mesh changed the nearest Si's coupling by about 20%, and a weaker one by over a factor of two. Each PAW file was tested on a few small radicals or free ions, against all-electron X2C in PySCF in the same functional, with the coupling's operator by our own code. Each isotope below has VASP's error in a for the worst test with s-like spin, and for the worst with pure p or d spin, whose a comes from polarisation alone, where there was such a test. Those errors are percentages of the all-electron HSE06 value, and a positive one lies on the side away from zero. With p or d spin, much of r²SCAN's and PBEsol's difference from HSE06 in a is this error in the core's treatment, so b and the atoms' spins compare the functionals more fairly. The field gradients weren't tested in that way. Quadrupole couplings of B, Zn, Ga, Ge and In may be somewhat off. Searching 61 defects again, with three times the random moves, found a lower state at 7 of their 183 stable charges (4%).", "definitions": "Couplings are for H = S·A·I, with the state's whole spin S, and include the sign of the isotope's magnetic moment. The isotropic part a is the contact term. The axial part b is half of the dipolar principal value of largest size, so an axial tensor has a + 2b along its axis and a − b across it. At g = 2, 28.0 MHz splits a line by 1 mT. Vzz is the electric field gradient's principal value of largest size, and η is |Vxx − Vyy|/|Vzz|. In the methods other than HSE06, b and Vzz are from the principal values whose axes lie nearest to HSE06's. An atom's spin is the net spin, in electrons, of all the space that is nearer to it than to any other atom, so a vacancy's is shared among its neighbours. The parts by angular momentum are those within its PAW sphere, which misses much of a diffuse orbital and can take in some of a neighbour's. Places are in Å from the defect's middle. They and the axes are in the Cartesian frame of the primitive cell below. A small v is a vacancy.", "notes": ["The quadrupole coupling of Li may be somewhat too large. "], "structure_in_HSE06": {"in_words": "One F lies between the sites, with 1 Li at 1.80 Å, 1 Ga at 1.87 Å, 1 Zn at 2.13 Å and 3 O at 2.19 to 2.40 Å. One Li lies on a 5-fold site of Zn, with 1 F at 1.80 Å and 4 O at 1.96 to 2.40 Å. Those two atoms are 1.80 Å apart.", "atoms_as_element_x_y_z_spin": ["F -0.87 0.23 -0.03 0.06", "Li 0.87 -0.23 0.03 0.00", "Ga -2.64 -0.33 0.16 0.00", "O 2.45 -1.31 0.46 0.00", "O 0.72 -0.45 -1.94 0.00", "O 0.92 1.70 0.52 0.00", "Zn -0.91 2.36 0.08 0.00", "O -1.19 -1.84 0.61 0.70", "O 0.80 -0.34 2.42 0.00", "O -2.82 1.58 0.36 0.00", "O -2.64 -0.45 -1.80 0.00", "O -0.97 2.44 -1.92 0.00", "O -2.64 -0.39 2.26 0.00", "O -1.01 -3.33 2.36 0.22"]}, "spin_on_all_atoms_by_element": {"HSE06": {"F": 0.06, "Ga": -0.01, "In": 0.0, "Li": 0.0, "O": 0.95, "Zn": 0.01}, "DD-PBE0": {"F": 0.06, "Ga": -0.01, "In": 0.0, "Li": 0.0, "O": 0.95, "Zn": 0.01}, "r²SCAN": {"F": 0.07, "Ga": -0.01, "In": 0.0, "Li": 0.0, "O": 0.92, "Zn": 0.02}, "PBEsol": {"F": 0.08, "Ga": -0.01, "In": 0.0, "Li": 0.0, "O": 0.89, "Zn": 0.04}}, "isotopes": {"¹⁹F": {"I": "1/2", "γ/2π_MHz/T": 40.078, "natural_abundance_percent": 100.0, "tests_on_radicals": {"with s-like spin": {"all_electron_a_in_HSE06_MHz": 999, "VASP's_error_percent": {"HSE06": -1, "r²SCAN": 7, "PBEsol": 0}}, "with pure p spin": {"all_electron_a_in_HSE06_MHz": 153, "VASP's_error_percent": {"HSE06": 32, "r²SCAN": 205, "PBEsol": 59}}, "VASP's_error_in_b_in_HSE06_percent": 1}}, "⁷Li": {"I": "3/2", "γ/2π_MHz/T": 16.548, "Q_barn": -0.04, "natural_abundance_percent": 92.41, "tests_on_radicals": {"with s-like spin": {"all_electron_a_in_HSE06_MHz": 385, "VASP's_error_percent": {"HSE06": -5, "r²SCAN": -7, "PBEsol": -4}}}}, "¹⁷O": {"I": "5/2", "γ/2π_MHz/T": -5.774, "Q_barn": -0.0256, "natural_abundance_percent": 0.038, "tests_on_radicals": {"with s-like spin": {"all_electron_a_in_HSE06_MHz": -275, "VASP's_error_percent": {"HSE06": 3, "r²SCAN": 15, "PBEsol": 6}}, "with pure p spin": {"all_electron_a_in_HSE06_MHz": -58.8, "VASP's_error_percent": {"HSE06": 5, "r²SCAN": 69, "PBEsol": 19}}, "VASP's_error_in_b_in_HSE06_percent": 2}}, "⁶⁹Ga": {"I": "3/2", "γ/2π_MHz/T": 10.248, "Q_barn": 0.171, "natural_abundance_percent": 60.108, "tests_on_radicals": {"with s-like spin": {"all_electron_a_in_HSE06_MHz": 1783, "VASP's_error_percent": {"HSE06": -1, "r²SCAN": -3, "PBEsol": 0}}, "with pure p spin": {"all_electron_a_in_HSE06_MHz": -310, "VASP's_error_percent": {"HSE06": 22, "r²SCAN": 31, "PBEsol": 5}}, "VASP's_error_in_b_in_HSE06_percent": -2}}, "⁶⁷Zn": {"I": "5/2", "γ/2π_MHz/T": 2.669, "Q_barn": 0.122, "natural_abundance_percent": 4.1, "tests_on_radicals": {"with s-like spin": {"all_electron_a_in_HSE06_MHz": 577, "VASP's_error_percent": {"HSE06": -2, "r²SCAN": -1, "PBEsol": 0}}, "VASP's_error_in_b_in_HSE06_percent": 3}}, "¹¹⁵In": {"I": "9/2", "γ/2π_MHz/T": 9.386, "Q_barn": 0.77, "natural_abundance_percent": 95.71, "tests_on_radicals": {"with s-like spin": {"all_electron_a_in_HSE06_MHz": 3007, "VASP's_error_percent": {"HSE06": -3, "r²SCAN": 0, "PBEsol": 1}}, "with pure p spin": {"all_electron_a_in_HSE06_MHz": -489, "VASP's_error_percent": {"HSE06": -3, "r²SCAN": 2, "PBEsol": -2}}, "VASP's_error_in_b_in_HSE06_percent": 0}}}, "about_the_shells": "No symmetry was imposed on the runs. The approximate point group has those of the crystal's operations that keep the nearby atoms within 0.07 Å (0.2 Å in a flexible network, if its bonds match), and the main spins and their couplings within 15%, in HSE06 or on a mesh if one was run. Spins and tensors are averaged over it, since the supercell and its k-point often have less symmetry than the defect. Where they split like nuclei by more than that, the group found is too low. A shell is the nuclei of one element that lie about as far from the defect's middle and whose principal values match within about 5% of the largest, by symmetry or by chance. Its values are their mean, and its place, neighbours and axis are those of one of them. Only the defect's own atoms, those with the most spin and the most strongly coupled are given, and none that lies nearly as close to the defect's image in the next cell. The values are for one frozen structure, whose spin can be gathered on fewer atoms than ESR finds. A real centre that hops or tunnels between like distortions shows their average, and one on another of the host's sites may differ.", "approximate_point_group": "C1", "shells": [{"nucleus": "¹⁹F", "count": 1, "role": "the defect's own", "place_Å": "-0.87 0.23 -0.03", "from_the_nearest_atom_with_the_most_spin_Å": 2.19, "neighbours": "1 Li at 1.80 Å, 1 Ga at 1.87 Å and 1 Zn at 2.13 Å", "spin_on_each_atom": {"HSE06": 0.061, "DD-PBE0": 0.061, "r²SCAN": 0.073, "PBEsol": 0.083}, "spin_in_its_sphere_in_HSE06": {"s": 0.001, "p": 0.06}, "isotropic_a_MHz": {"HSE06": 120, "DD-PBE0": 120, "r²SCAN": 120, "PBEsol": 49.6}, "core's_part_of_a_in_HSE06_MHz": -89.8, "axial_b_MHz": {"HSE06": 131, "DD-PBE0": 131, "r²SCAN": 153, "PBEsol": 166}, "principal_values_in_HSE06_MHz": [383, -12.3, -11.2], "axis_of_b_in_HSE06": "0.15 0.98 -0.13"}, {"nucleus": "⁷Li", "count": 1, "role": "the defect's own", "place_Å": "0.87 -0.23 0.03", "from_the_nearest_atom_with_the_most_spin_Å": 2.68, "neighbours": "1 F at 1.80 Å and 3 O at 1.96 to 2.00 Å", "spin_on_each_atom": {"HSE06": -0.001, "DD-PBE0": -0.001, "r²SCAN": -0.001, "PBEsol": -0.001}, "isotropic_a_MHz": {"HSE06": -0.8, "DD-PBE0": -0.8, "PBEsol": -0.65}, "axial_b_MHz": {"HSE06": 1.23, "DD-PBE0": 1.23, "r²SCAN": 1.11, "PBEsol": 0.98}, "principal_values_in_HSE06_MHz": [-2.3, -1.76, 1.66], "axis_of_b_in_HSE06": "0.84 0.51 -0.16", "quadrupole_coupling_eQVzz/h_MHz": {"HSE06": -0.2, "DD-PBE0": -0.2, "r²SCAN": -0.21, "PBEsol": -0.18}, "η_in_HSE06": 0.39}, {"nucleus": "¹⁷O", "count": 1, "role": "the one with the most spin in HSE06", "place_Å": "-1.19 -1.84 0.61", "neighbours": "2 Ga at 1.82 to 2.14 Å and 1 Zn at 2.12 Å", "spin_on_each_atom": {"HSE06": 0.702, "DD-PBE0": 0.703, "r²SCAN": 0.626, "PBEsol": 0.538}, "spin_in_its_sphere_in_HSE06": {"s": 0.01, "p": 0.593}, "isotropic_a_MHz": {"HSE06": -41.9, "DD-PBE0": -40.8, "r²SCAN": -81.0, "PBEsol": -23.6}, "core's_part_of_a_in_HSE06_MHz": 97.0, "axial_b_MHz": {"HSE06": -112, "DD-PBE0": -113, "r²SCAN": -102, "PBEsol": -85.1}, "principal_values_in_HSE06_MHz": [-267, 70.7, 70.4], "axis_of_b_in_HSE06": "-0.25 -0.60 0.76", "quadrupole_coupling_eQVzz/h_MHz": {"HSE06": -10.9, "DD-PBE0": -10.9, "r²SCAN": -9.15, "PBEsol": -7.16}, "η_in_HSE06": 0.41}, {"nucleus": "¹⁷O", "count": 1, "place_Å": "-1.01 -3.33 2.36", "from_the_nearest_atom_with_the_most_spin_Å": 2.31, "neighbours": "1 Ga at 1.86 Å and 2 Zn at 1.98 to 2.03 Å", "spin_on_each_atom": {"HSE06": 0.217, "DD-PBE0": 0.216, "r²SCAN": 0.231, "PBEsol": 0.239}, "spin_in_its_sphere_in_HSE06": {"s": 0.008, "p": 0.192}, "isotropic_a_MHz": {"HSE06": -57.4, "DD-PBE0": -57.1, "r²SCAN": -62.1, "PBEsol": -41.7}, "core's_part_of_a_in_HSE06_MHz": 31.6, "axial_b_MHz": {"HSE06": -37.2, "DD-PBE0": -37.0, "r²SCAN": -38.9, "PBEsol": -38.4}, "principal_values_in_HSE06_MHz": [-132, -20.3, -20.2], "axis_of_b_in_HSE06": "0.15 -0.61 0.78", "quadrupole_coupling_eQVzz/h_MHz": {"HSE06": 3.6, "DD-PBE0": 3.61, "r²SCAN": 3.68, "PBEsol": 3.73}, "η_in_HSE06": 0.45}, {"nucleus": "⁶⁹Ga", "count": 1, "place_Å": "-0.97 -3.54 -0.01", "from_the_nearest_atom_with_the_most_spin_Å": 1.82, "neighbours": "4 O at 1.82 to 1.87 Å", "spin_on_each_atom": {"HSE06": -0.009, "DD-PBE0": -0.008, "r²SCAN": -0.008, "PBEsol": -0.005}, "spin_in_its_sphere_in_HSE06": {"s": -0.005, "p": -0.008, "d": 0.003}, "isotropic_a_MHz": {"HSE06": -88.5, "DD-PBE0": -88.0, "r²SCAN": -84.7, "PBEsol": -68.9}, "axial_b_MHz": {"HSE06": 1.62, "DD-PBE0": 1.64, "r²SCAN": 1.27, "PBEsol": 1.57}, "principal_values_in_HSE06_MHz": [-90.8, -89.3, -85.2], "axis_of_b_in_HSE06": "-0.54 0.76 0.35", "quadrupole_coupling_eQVzz/h_MHz": {"HSE06": -15.1, "DD-PBE0": -15.1, "r²SCAN": -14.4, "PBEsol": -14.1}, "η_in_HSE06": 0.38}, {"nucleus": "⁶⁹Ga", "count": 1, "place_Å": "-2.64 -0.33 0.16", "from_the_nearest_atom_with_the_most_spin_Å": 2.14, "neighbours": "1 F at 1.87 Å and 5 O at 1.90 to 2.14 Å", "spin_on_each_atom": {"HSE06": -0.004, "DD-PBE0": -0.003, "r²SCAN": -0.004, "PBEsol": -0.002}, "spin_in_its_sphere_in_HSE06": {"s": -0.002, "p": -0.003, "d": 0.001}, "isotropic_a_MHz": {"HSE06": -40.6, "DD-PBE0": -40.3, "r²SCAN": -42.4, "PBEsol": -36.4}, "axial_b_MHz": {"HSE06": 0.79, "DD-PBE0": 0.8, "r²SCAN": 0.65, "PBEsol": 0.65}, "principal_values_in_HSE06_MHz": [-41.7, -41.2, -39.0], "axis_of_b_in_HSE06": "-0.25 0.94 -0.25", "quadrupole_coupling_eQVzz/h_MHz": {"HSE06": -25.7, "DD-PBE0": -25.7, "r²SCAN": -24.3, "PBEsol": -23.5}, "η_in_HSE06": 0.76}, {"nucleus": "⁶⁷Zn", "count": 1, "place_Å": "-0.90 -1.32 2.64", "from_the_nearest_atom_with_the_most_spin_Å": 2.12, "neighbours": "5 O at 1.97 to 2.12 Å", "spin_on_each_atom": {"HSE06": -0.001, "DD-PBE0": -0.001, "r²SCAN": 0.006, "PBEsol": 0.012}, "spin_in_its_sphere_in_HSE06": {"s": -0.005, "p": -0.005, "d": 0.009}, "isotropic_a_MHz": {"HSE06": -20.1, "DD-PBE0": -20.0, "r²SCAN": -19.6, "PBEsol": -15.4}, "axial_b_MHz": {"HSE06": 1.14, "DD-PBE0": 1.14, "r²SCAN": 1.71, "PBEsol": 2.1}, "principal_values_in_HSE06_MHz": [-21.8, -20.7, -17.8], "axis_of_b_in_HSE06": "0.22 -0.05 0.97", "quadrupole_coupling_eQVzz/h_MHz": {"HSE06": 9.17, "DD-PBE0": 9.19, "r²SCAN": 9.2, "PBEsol": 9.34}, "η_in_HSE06": 0.6}, {"nucleus": "¹¹⁵In", "count": 1, "place_Å": "-2.61 1.48 -2.91", "from_the_nearest_atom_with_the_most_spin_Å": 5.04, "neighbours": "6 O at 2.14 to 2.23 Å", "spin_on_each_atom": {"HSE06": 0.0, "DD-PBE0": 0.0, "r²SCAN": 0.0, "PBEsol": 0.0}, "isotropic_a_MHz": {"HSE06": -3.97, "DD-PBE0": -3.76, "r²SCAN": -4.93, "PBEsol": -4.59}, "axial_b_MHz": {"HSE06": 0.17, "DD-PBE0": 0.17, "r²SCAN": 0.18, "PBEsol": 0.19}, "principal_values_in_HSE06_MHz": [-4.17, -4.11, -3.64], "axis_of_b_in_HSE06": "-0.43 0.67 -0.60", "quadrupole_coupling_eQVzz/h_MHz": {"HSE06": -155, "DD-PBE0": -155, "r²SCAN": -147, "PBEsol": -147}, "η_in_HSE06": 0.98}], "agreement_between_methods": {"about": "Each is against HSE06. The overlap is 1 − Σ|s − s′|/Σ(|s| + |s′|) over all atoms, and is 1 where their spins are the same. The counts and the mean are over the shells above that have a principal value of 5 MHz or more in HSE06, and the mean is of the changes' sizes, in the principal value whose axis lies nearest to that of HSE06's largest. DD-PBE0 has nearly HSE06's share of exact exchange in this host, so their agreement is little test.", "DD-PBE0": {"overlap_of_the_atoms'_spins": 1.0, "shells_with_the_same_sign_of_a": "6 of 6", "same_strongest_shell": true, "mean_change_in_the_largest_principal_value_percent": 0}, "r²SCAN": {"overlap_of_the_atoms'_spins": 0.93, "shells_with_the_same_sign_of_a": "6 of 6", "same_strongest_shell": true, "mean_change_in_the_largest_principal_value_percent": 6}, "PBEsol": {"overlap_of_the_atoms'_spins": 0.84, "shells_with_the_same_sign_of_a": "6 of 6", "same_strongest_shell": true, "mean_change_in_the_largest_principal_value_percent": 14}}, "host_crystal": {"space_group": "P2/m", "primitive_cell_Å": ["6.6346 0.0248 0.0275", "-1.6479 2.8543 0.0000", "1.6985 0.9806 8.6074"], "supercell_matrix": [[-2, -3, 1], [0, 3, -1], [-1, -3, -1]], "nearest_image_Å": 13.2}, "run_times": ["a rough start in PBEsol or PBEsol+U, an HSE06 relaxation, and the couplings in HSE06 and then in the three other methods, in VASP (169 atoms): 9,458 s on 32 vCPUs (Intel Xeon)."]}